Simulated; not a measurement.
{"formula": "Ba6PuO8", "space_group": "Fm-3m", "property": "electric field gradients and quadrupole couplings", "method": {"name": "r²SCAN+U (U = 1 eV on Pu)", "program": "dft", "known_error": "In our tests on 74 crystals, none a known magnet or with a U, 83 quadrupole couplings lay typically 10% from the measured ones, but small ones can be far off, and in four salts with nearly degenerate d orbitals Fe's Mössbauer splittings were mostly 1.6 to 3 times too large."}, "notes": ["The gradients are for atoms at rest. Vzz is the tensor's principal value of largest size. A coupling is the size of eQVzz/h, for the isotope's tabulated quadrupole moment Q (Stone, IAEA, INDC(NDS)-0833, 2021). A site's number counts its element's sites in the structure's order.", "Spin–orbit coupling is left out, which can move the gradients at and beside Pu. In our tests it moved some heavy elements' by next to nothing, and Bi's in Bi₂Se₃ by over half.", "The gradients are those of the magnetic state, whose order, uneven filling of the orbitals or slight distortion can give a site a gradient or an asymmetry that the structure's symmetry forbids. Where it makes a site's atoms differ, the largest is given. An NQR line leaves out the hyperfine field of that order, which would split it.", "The remaining notes are on the crystal's structure and ground state.", "With spin–orbit coupling a gap in r²SCAN+U is usually too narrow, so it needn't be nearer the real one than the gap without.", "r²SCAN+U can choose the wrong magnetic order, or give one to a crystal that really has none."], "caution": "The crystal's structure or ground state is in some doubt; see the notes after the results.", "values": {"sites": {"Ba": {"Vzz_1e21_V_per_m2": 14.4, "asymmetry": 0.7, "isotope": "137Ba", "quadrupole_coupling_size_MHz": 81.9, "highest_NQR_line_MHz": 44.2}, "Pu": {"Vzz_1e21_V_per_m2": null}, "O1": {"Vzz_1e21_V_per_m2": 0.014, "asymmetry": 0.0, "Vzz_axis": "along ⟨111⟩", "isotope": "17O", "quadrupole_coupling_size_MHz": 0.0088, "highest_NQR_line_MHz": 0.0026}, "O2": {"Vzz_1e21_V_per_m2": 1.23, "asymmetry": 0.32, "Vzz_axis": "at 16° to its shortest bond (to Pu)", "isotope": "17O", "quadrupole_coupling_size_MHz": 0.759, "highest_NQR_line_MHz": 0.223}}}, "structure": {"cell": {"a": 10.903}, "sites": [["Ba", "24d", 0, 0.25, 0.25], ["Pu", "4a", 0, 0, 0], ["O", "8c", 0.25, 0.25, 0.25], ["O", "24e", 0.2081, 0, 0]], "relaxed_in": "r²SCAN+U (U = 1 eV on Pu)", "starting_structure": "a calculated one from the Alexandria database"}, "ground_state": {"method": "r²SCAN+U", "program": "dft", "energy_above_hull_meV_per_atom": 20, "magnetic_order": "ferromagnetic", "kind_of_order_is_decided_in_this_method": false}, "notes_on_the_results": {"notes": ["In 10²¹ V/m², Vzz comes out as −15.2 (asymmetry 0.00) at Pu. That isn't given as a value, since the f shell may be partly filled, and this calculation can't be relied on for which of its orbitals are filled.", "By Löwdin's projections, O1's p orbital along the axis of Vzz holds 1.67 electrons, and the two across it 1.67 each on average; O2's p orbital along the axis of Vzz holds 1.63 electrons, and the two across it 1.66 each on average. These counts move charge from anions to cations, so they compare only between sites with like neighbours, and to about 0.03 electron. In our tests an imbalance of under 0.2 electron followed the gradient poorly.", "The structure's symmetry would allow no gradient at O1, but the ordered orbitals break that symmetry.", "The remaining notes are on the crystal's structure and ground state.", "The ground state's moments on plutonium are the spins alone, without the orbital moments that spin–orbit coupling brings. The real moments on plutonium, and their order, may be quite different, or they may vanish.", "The magnetic order is undecided, since the lowest states are too close to rank with confidence. The spins lie 7.7 Å or more apart and hardly couple, so they would be paramagnetic at all but the lowest temperatures.", "The gap depends on the order: in r²SCAN+U and on the same k-points, another state, with opposed spins and no net moment, has a gap that is 0.07 eV wider.", "The electrons with a U may settle in several states, and this is the lowest that a search found in this cell."]}, "run_times": {"this_property": ["r²SCAN+U single point with electric field gradients (15 atoms, 128 k-points, spin-polarised): 19 s on 16 vCPUs (Intel Xeon).", "r²SCAN+U single point (15 atoms, 128 k-points, spin-polarised): 10 s on 16 vCPUs (AMD EPYC).", "Together these used 7.7 vCPU-minutes."]}}